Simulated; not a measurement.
{"formula": "MgTe2", "space_group": "Pa-3", "property": "self-trapping of a carrier as a small polaron", "of": {"carrier": "hole"}, "method": {"name": "r²SCAN+rVV10 supercell at one k-point, searched from several distortions in PBEsol, with the carrier's self-interaction avoided by taking its energy from an orbital of the distorted, neutral cell and its forces from a run with a twentieth of it", "program": "VASP 6.6.1, with our DFT code for the permittivities", "known_error": "In 34 cases in oxides and halides, of which only three were free holes, it agreed with measurement on whether a carrier traps itself."}, "notes": ["A starting distortion around a single atom was calculated for Te, and for no other element.", "The values leave out spin–orbit coupling.", "The remaining notes are on the crystal's structure and ground state.", "The gap in r²SCAN+rVV10 is typically 20 to 30% too narrow, by our tests."], "values": {"trapping_energy_eV": 0.0}, "structure": {"cell": {"a": 7.044}, "sites": [["Mg", "4a", 0, 0, 0], ["Te", "8c", 0.3868, 0.3868, 0.3868]], "relaxed_in": "r²SCAN+rVV10", "starting_structure": "a measured one from the Crystallography Open Database"}, "ground_state": {"method": "r²SCAN+rVV10", "program": "our DFT code", "energy_above_hull_meV_per_atom": 0, "magnetic_order": "none"}, "notes_on_the_results": {"notes": ["The supercell has 48 atoms, and its images lie 12.2 Å apart. In that cell, at one mean-value k-point, away from Γ, VASP relaxed four starting distortions with PBEsol, in which none bound the hole, and then the likeliest of them with r²SCAN+rVV10. In r²SCAN+rVV10, at that k-point, the undistorted cell's highest filled orbital is 97% on Te, counting only what lies within spheres about the atoms.", "No self-trapped hole was found. From the likeliest starting structure it spread too far to count as localised in both functionals, even when the forces that it exerts on the atoms were artificially increased. So the trapping energy is given as 0. A large polaron, wider than the cell, isn't ruled out."]}, "run_times": {"this_property": ["Our DFT code, r²SCAN single point, 2 runs (12 atoms): 5 s (32 k-points) and 13 s (108 k-points) on 4 vCPUs.", "Our DFT code, r²SCAN single point with band energies, 2 runs (12 atoms, 32 k-points): 7 s (bands at 9 k-points) and 11 s (bands at 33 k-points) on 4 vCPUs.", "Our DFT code, r²SCAN DFPT Γ-point phonons, permittivity and Born charges with their ground state (12 atoms, 5×5×5 k-mesh, further k-points of its own for the field's response): 54 s on 16 vCPUs (AMD EPYC)."]}}